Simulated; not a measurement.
{"material": "amorphous B₀.₇In₀.₃O₁.₅ on GaN", "family": "amorphous insulators on GaN and silicon carbide", "design": {"channel": "GaN", "host": "B", "guest": "In", "share": 0.3, "nitrogen": 0}, "what": "one periodic stack of amorphous B₀.₇In₀.₃O₁.₅ and GaN(0001), with two interfaces", "formula": "Ga120In16B38H18N120O90", "method": "Quenched from the melt with the learned potential PET-MAD, and partly relaxed in r²SCAN with the channel's inner planes held. The barriers use this stack's line-up, HSE06 edges for the channel, and dielectric-dependent PBE0 edges for the vibrating glass. The channel is two mirrored halves, whose backs are capped with hydrogen and face each other across a gap.", "check_against_measurements": {"summary": "Barriers for holes were compared with 18 photoemission values from three groups, mostly of simple oxides on GaN. A change of insulator within one group's values was 0.63 eV off, against 1.03 eV for predicting no change, but among the metal oxides alone it was hardly better than predicting no change. Barriers for electrons failed the same check (1.6 eV off, no better than no change), and oxynitrides, the interface's own dipole and the other properties are unchecked.", "properties": {"barrier for holes": {"bar": "missed, with an error in a change of 0.63 eV, where 0.5 was allowed and predicting no change gives 1.03", "least_change_taken_as_resolved": "0.65 eV"}}, "failed": {"barrier for electrons": "an error in a change of 1.63 eV, against a bar of 0.50 and 1.60 for predicting no change"}}, "known_limit": "Against 12 measured cases on GaN and SiC, ten of this method's conduction edges were within about 0.8 eV, as often high as low. MgO's was about 3 eV too low, and that of an oxide of Al and Ti 1.5 eV too high. So a change in the barrier for electrons between insulators was no better than predicting none.", "caveats": ["By our own rule, a cell is partly crystallised if its cations' strongest Bragg peak is over half a perfect crystal's. Glassy ones have 0.15 to 0.4 of it, and some lie between.", "The hybrid's gaps of these glasses can miss those of real films by about 2 eV either way. Silica's is 9.9 eV against a measured 8.9 (Afanas'ev and Stesmans, 2000), and MgO's barriers on GaN are 2.3 eV for holes and 0.1 for electrons, against a measured 1.2 and 2.8 (Supardan and colleagues, 2019)."], "quench_ps": 14.1, "partly_crystallised": false, "strongest_bragg_peak_of_the_cations": 0.173, "barriers_ev": {"electrons": 0.794, "holes": 2.401}, "r2scan_gap_at_one_k_point_ev": 2.238, "largest_force_left_ev_angstrom": 0.045, "structure_from_learned_potential": {"lattice_angstrom": [[9.567, 5.524, 0.0], [-9.567, 5.524, 0.0], [0.0, 0.0, 46.965]], "sites_fractional": [["Ga", 0.9968, 0.4959, 0.5963], ["Ga", 0.1738, 0.8319, 0.5978], ["Ga", 0.0022, 0.0025, 0.5976], ["Ga", 0.166, 0.3268, 0.5938], ["Ga", 0.3371, 0.657, 0.5988], ["Ga", 0.3321, 0.1578, 0.5955], ["Ga", 0.4987, 0.4956, 0.5981], ["Ga", 0.6734, 0.8274, 0.6006], ["Ga", 0.5052, 0.9985, 0.5952], ["Ga", 0.6665, 0.3275, 0.5977], ["Ga", 0.8317, 0.6584, 0.5988], ["Ga", 0.8303, 0.1644, 0.5964], ["N", 0.1703, 0.6635, 0.5854], ["N", 0.3351, 0.9923, 0.5823], ["N", 0.1682, 0.1619, 0.5817], ["N", 0.3338, 0.4937, 0.5826], ["N", 0.5031, 0.8265, 0.5855], ["N", 0.4993, 0.3287, 0.5848], ["N", 0.6683, 0.6598, 0.5838], ["N", 0.8322, 0.9968, 0.5842], ["N", 0.6671, 0.1649, 0.5814], ["N", 0.8319, 0.4953, 0.583], ["N", 0.0021, 0.8301, 0.5868], ["N", 0.9987, 0.3315, 0.5829], ["Ga", 0.1679, 0.6665, 0.5428], ["Ga", 0.3336, 0.9989, 0.5414], ["Ga", 0.1667, 0.1657, 0.5412], ["Ga", 0.3341, 0.4996, 0.5417], ["Ga", 0.501, 0.8319, 0.5431], ["Ga", 0.5004, 0.3334, 0.5427], ["Ga", 0.667, 0.666, 0.5427], ["Ga", 0.8323, 0.9991, 0.5427], ["Ga", 0.667, 0.1671, 0.5412], ["Ga", 0.8325, 0.4993, 0.542], ["Ga", 1.0, 0.8327, 0.5432], ["Ga", 0.999, 0.3329, 0.5417], ["N", 0.0, 0.5, 0.5285], ["N", 0.1667, 0.8333, 0.5285], ["N", 0.0, 0.0, 0.5285], ["N", 0.1667, 0.3333, 0.5285], ["N", 0.3333, 0.6667, 0.5285], ["N", 0.3333, 0.1667, 0.5285], ["N", 0.5, 0.5, 0.5285], ["N", 0.6667, 0.8333, 0.5285], ["N", 0.5, 0.0, 0.5285], ["N", 0.6667, 0.3333, 0.5285], ["N", 0.8333, 0.6667, 0.5285], ["N", 0.8333, 0.1667, 0.5285], ["Ga", 0.0, 0.5, 0.4868], ["Ga", 0.1667, 0.8333, 0.4868], ["Ga", 0.0, 0.0, 0.4868], ["Ga", 0.1667, 0.3333, 0.4868], ["Ga", 0.3333, 0.6667, 0.4868], ["Ga", 0.3333, 0.1667, 0.4868], ["Ga", 0.5, 0.5, 0.4868], ["Ga", 0.6667, 0.8333, 0.4868], ["Ga", 0.5, 0.0, 0.4868], ["Ga", 0.6667, 0.3333, 0.4868], ["Ga", 0.8333, 0.6667, 0.4868], ["Ga", 0.8333, 0.1667, 0.4868], ["N", 0.1667, 0.6667, 0.4732], ["N", 0.3333, 1.0, 0.4732], ["N", 0.1667, 0.1667, 0.4732], ["N", 0.3333, 0.5, 0.4732], ["N", 0.5, 0.8333, 0.4732], ["N", 0.5, 0.3333, 0.4732], ["N", 0.6667, 0.6667, 0.4732], ["N", 0.8333, 1.0, 0.4732], ["N", 0.6667, 0.1667, 0.4732], ["N", 0.8333, 0.5, 0.4732], ["N", 0.0, 0.8333, 0.4732], ["N", 1.0, 0.3333, 0.4732], ["Ga", 0.1667, 0.6667, 0.4315], ["Ga", 0.3333, 1.0, 0.4315], ["Ga", 0.1667, 0.1667, 0.4315], ["Ga", 0.3333, 0.5, 0.4315], ["Ga", 0.5, 0.8333, 0.4315], ["Ga", 0.5, 0.3333, 0.4315], ["Ga", 0.6667, 0.6667, 0.4315], ["Ga", 0.8333, 1.0, 0.4315], ["Ga", 0.6667, 0.1667, 0.4315], ["Ga", 0.8333, 0.5, 0.4315], ["Ga", 0.0, 0.8333, 0.4315], ["Ga", 1.0, 0.3333, 0.4315], ["N", 0.0, 0.5, 0.4179], ["N", 0.1667, 0.8333, 0.4179], ["N", 0.0, 0.0, 0.4179], ["N", 0.1667, 0.3333, 0.4179], ["N", 0.3333, 0.6667, 0.4179], ["N", 0.3333, 0.1667, 0.4179], ["N", 0.5, 0.5, 0.4179], ["N", 0.6667, 0.8333, 0.4179], ["N", 0.5, 0.0, 0.4179], ["N", 0.6667, 0.3333, 0.4179], ["N", 0.8333, 0.6667, 0.4179], ["N", 0.8333, 0.1667, 0.4179], ["Ga", 0.0, 0.5, 0.3762], ["Ga", 0.1667, 0.8333, 0.3762], ["Ga", 0.0, 0.0, 0.3762], ["Ga", 0.1667, 0.3333, 0.3762], ["Ga", 0.3333, 0.6667, 0.3762], ["Ga", 0.3333, 0.1667, 0.3762], ["Ga", 0.5, 0.5, 0.3762], ["Ga", 0.6667, 0.8333, 0.3762], ["Ga", 0.5, 0.0, 0.3762], ["Ga", 0.6667, 0.3333, 0.3762], ["Ga", 0.8333, 0.6667, 0.3762], ["Ga", 0.8333, 0.1667, 0.3762], ["N", 0.1667, 0.6667, 0.3626], ["N", 0.3333, 1.0, 0.3626], ["N", 0.1667, 0.1667, 0.3626], ["N", 0.3333, 0.5, 0.3626], ["N", 0.5, 0.8333, 0.3626], ["N", 0.5, 0.3333, 0.3626], ["N", 0.6667, 0.6667, 0.3626], ["N", 0.8333, 1.0, 0.3626], ["N", 0.6667, 0.1667, 0.3626], ["N", 0.8333, 0.5, 0.3626], ["N", 0.0, 0.8333, 0.3626], ["N", 1.0, 0.3333, 0.3626], ["H", 0.3333, 1.0, 0.3409], ["H", 0.1667, 0.1667, 0.3409], ["H", 0.3333, 0.5, 0.3409], ["H", 0.5, 0.8333, 0.3409], ["H", 0.6667, 0.6667, 0.3409], ["H", 0.6667, 0.1667, 0.3409], ["H", 0.8333, 0.5, 0.3409], ["H", 0.0, 0.8333, 0.3409], ["H", 1.0, 0.3333, 0.3409], ["Ga", 0.0036, 0.4993, 0.0001], ["Ga", 0.1647, 0.8325, 0.0], ["Ga", 0.0061, 0.9992, 0.9999], ["Ga", 0.1732, 0.3375, 1.0], ["Ga", 0.3378, 0.6659, 0.0001], ["Ga", 0.3368, 0.17, 0.9979], ["Ga", 0.5082, 0.5053, 0.0011], ["Ga", 0.675, 0.8387, 0.0016], ["Ga", 0.5006, 0.0032, 0.998], ["Ga", 0.6735, 0.3393, 0.999], ["Ga", 0.8357, 0.6706, 0.0044], ["Ga", 0.837, 0.1631, 0.0004], ["N", 0.1699, 0.6669, 0.0131], ["N", 0.334, 0.0007, 0.0127], ["N", 0.171, 0.171, 0.0129], ["N", 0.3389, 0.5005, 0.0141], ["N", 0.5029, 0.837, 0.0124], ["N", 0.5056, 0.3362, 0.0133], ["N", 0.6699, 0.6722, 0.0159], ["N", 0.8428, 0.0034, 0.015], ["N", 0.6704, 0.1684, 0.0123], ["N", 0.839, 0.5026, 0.0142], ["N", 0.0023, 0.8342, 0.0157], ["N", 0.0025, 0.3322, 0.0132], ["Ga", 0.167, 0.667, 0.0548], ["Ga", 0.3336, 0.0005, 0.0544], ["Ga", 0.1676, 0.1673, 0.0546], ["Ga", 0.334, 0.4998, 0.0553], ["Ga", 0.5002, 0.8343, 0.0546], ["Ga", 0.5005, 0.3332, 0.0547], ["Ga", 0.6665, 0.6674, 0.0564], ["Ga", 0.8353, 0.0006, 0.0557], ["Ga", 0.6669, 0.1668, 0.0545], ["Ga", 0.8338, 0.4994, 0.0555], ["Ga", 0.0009, 0.8343, 0.0562], ["Ga", 0.0003, 0.3328, 0.055], ["N", 0.0, 0.5, 0.0689], ["N", 0.1667, 0.8333, 0.0689], ["N", 0.0, 0.0, 0.0689], ["N", 0.1667, 0.3333, 0.0689], ["N", 0.3333, 0.6667, 0.0689], ["N", 0.3333, 0.1667, 0.0689], ["N", 0.5, 0.5, 0.0689], ["N", 0.6667, 0.8333, 0.0689], ["N", 0.5, 0.0, 0.0689], ["N", 0.6667, 0.3333, 0.0689], ["N", 0.8333, 0.6667, 0.0689], ["N", 0.8333, 0.1667, 0.0689], ["Ga", 0.0, 0.5, 0.1106], ["Ga", 0.1667, 0.8333, 0.1106], ["Ga", 0.0, 0.0, 0.1106], ["Ga", 0.1667, 0.3333, 0.1106], ["Ga", 0.3333, 0.6667, 0.1106], ["Ga", 0.3333, 0.1667, 0.1106], ["Ga", 0.5, 0.5, 0.1106], ["Ga", 0.6667, 0.8333, 0.1106], ["Ga", 0.5, 0.0, 0.1106], ["Ga", 0.6667, 0.3333, 0.1106], ["Ga", 0.8333, 0.6667, 0.1106], ["Ga", 0.8333, 0.1667, 0.1106], ["N", 0.1667, 0.6667, 0.1242], ["N", 0.3333, 1.0, 0.1242], ["N", 0.1667, 0.1667, 0.1242], ["N", 0.3333, 0.5, 0.1242], ["N", 0.5, 0.8333, 0.1242], ["N", 0.5, 0.3333, 0.1242], ["N", 0.6667, 0.6667, 0.1242], ["N", 0.8333, 1.0, 0.1242], ["N", 0.6667, 0.1667, 0.1242], ["N", 0.8333, 0.5, 0.1242], ["N", 0.0, 0.8333, 0.1242], ["N", 1.0, 0.3333, 0.1242], ["Ga", 0.1667, 0.6667, 0.1659], ["Ga", 0.3333, 1.0, 0.1659], ["Ga", 0.1667, 0.1667, 0.1659], ["Ga", 0.3333, 0.5, 0.1659], ["Ga", 0.5, 0.8333, 0.1659], ["Ga", 0.5, 0.3333, 0.1659], ["Ga", 0.6667, 0.6667, 0.1659], ["Ga", 0.8333, 1.0, 0.1659], ["Ga", 0.6667, 0.1667, 0.1659], ["Ga", 0.8333, 0.5, 0.1659], ["Ga", 0.0, 0.8333, 0.1659], ["Ga", 1.0, 0.3333, 0.1659], ["N", 0.0, 0.5, 0.1795], ["N", 0.1667, 0.8333, 0.1795], ["N", 0.0, 0.0, 0.1795], ["N", 0.1667, 0.3333, 0.1795], ["N", 0.3333, 0.6667, 0.1795], ["N", 0.3333, 0.1667, 0.1795], ["N", 0.5, 0.5, 0.1795], ["N", 0.6667, 0.8333, 0.1795], ["N", 0.5, 0.0, 0.1795], ["N", 0.6667, 0.3333, 0.1795], ["N", 0.8333, 0.6667, 0.1795], ["N", 0.8333, 0.1667, 0.1795], ["Ga", 0.0, 0.5, 0.2212], ["Ga", 0.1667, 0.8333, 0.2212], ["Ga", 0.0, 0.0, 0.2212], ["Ga", 0.1667, 0.3333, 0.2212], ["Ga", 0.3333, 0.6667, 0.2212], ["Ga", 0.3333, 0.1667, 0.2212], ["Ga", 0.5, 0.5, 0.2212], ["Ga", 0.6667, 0.8333, 0.2212], ["Ga", 0.5, 0.0, 0.2212], ["Ga", 0.6667, 0.3333, 0.2212], ["Ga", 0.8333, 0.6667, 0.2212], ["Ga", 0.8333, 0.1667, 0.2212], ["N", 0.1667, 0.6667, 0.2348], ["N", 0.3333, 1.0, 0.2348], ["N", 0.1667, 0.1667, 0.2348], ["N", 0.3333, 0.5, 0.2348], ["N", 0.5, 0.8333, 0.2348], ["N", 0.5, 0.3333, 0.2348], ["N", 0.6667, 0.6667, 0.2348], ["N", 0.8333, 1.0, 0.2348], ["N", 0.6667, 0.1667, 0.2348], ["N", 0.8333, 0.5, 0.2348], ["N", 0.0, 0.8333, 0.2348], ["N", 1.0, 0.3333, 0.2348], ["H", 0.3333, 1.0, 0.2565], ["H", 0.1667, 0.1667, 0.2565], ["H", 0.3333, 0.5, 0.2565], ["H", 0.5, 0.8333, 0.2565], ["H", 0.6667, 0.6667, 0.2565], ["H", 0.6667, 0.1667, 0.2565], ["H", 0.8333, 0.5, 0.2565], ["H", 0.0, 0.8333, 0.2565], ["H", 1.0, 0.3333, 0.2565], ["B", 0.1386, 0.2137, 0.8073], ["O", 0.6197, 0.4946, 0.8078], ["O", 0.0633, 0.6911, 0.9009], ["O", 0.1024, 0.2748, 0.8793], ["O", 0.326, 0.6063, 0.6367], ["In", 0.9876, 0.312, 0.9346], ["O", 0.0448, 0.9098, 0.7558], ["O", 0.9869, 0.5063, 0.6362], ["O", 0.0941, 0.9341, 0.8336], ["O", 0.298, 0.3897, 0.7215], ["In", 0.2054, 0.684, 0.8066], ["B", 0.7, 0.8073, 0.7668], ["B", 0.5323, 0.9772, 0.6572], ["O", 0.8505, 0.4964, 0.6779], ["O", 0.3237, 0.2484, 0.6846], ["O", 0.0094, 0.0432, 0.6353], ["O", 0.6751, 0.3095, 0.6366], ["O", 0.6883, 0.3656, 0.96], ["B", 0.1062, 0.1543, 0.8727], ["O", 0.0818, 0.4728, 0.8644], ["B", 0.7471, 0.297, 0.9022], ["O", 0.6484, 0.8368, 0.7431], ["O", 0.2368, 0.1735, 0.8648], ["O", 0.3255, 0.6355, 0.9617], ["O", 0.5979, 0.9057, 0.646], ["O", 0.4904, 0.5078, 0.6371], ["O", 0.0441, 0.1252, 0.7511], ["B", 0.3832, 0.633, 0.847], ["O", 0.1515, 0.8096, 0.7823], ["O", 0.2114, 0.0011, 0.6773], ["B", 0.7117, 0.6236, 0.7971], ["In", 0.4921, 0.5355, 0.7403], ["O", 0.0749, 0.5218, 0.734], ["O", 0.6201, 0.5839, 0.875], ["In", 0.9351, 0.5415, 0.8639], ["O", 0.8285, 0.602, 0.6374], ["In", 0.9771, 0.9144, 0.7977], ["O", 0.1028, 0.5015, 0.7848], ["O", 0.5035, 0.3047, 0.8389], ["O", 0.3373, 0.5978, 0.8157], ["O", 0.6074, 0.2112, 0.9024], ["B", 0.4196, 0.5724, 0.6537], ["O", 0.5508, 0.5544, 0.9632], ["O", 0.4947, 0.1325, 0.7439], ["O", 0.3071, 0.4875, 0.8637], ["B", 0.2444, 0.0009, 0.6496], ["B", 0.037, 0.8021, 0.9008], ["In", 0.8788, 0.1266, 0.7691], ["B", 0.0405, 0.0118, 0.7335], ["O", 0.4828, 0.3342, 0.7561], ["O", 0.7892, 0.9154, 0.783], ["O", 0.4142, 0.6862, 0.7319], ["B", 0.6772, 0.6166, 0.9519], ["O", 0.7007, 0.6286, 0.9225], ["B", 0.5137, 0.9567, 0.9345], ["O", 0.3376, 0.7185, 0.858], ["O", 0.4, 0.8832, 0.9186], ["B", 0.2925, 0.4686, 0.8012], ["O", 0.5057, 0.0298, 0.9587], ["O", 0.8082, 0.6614, 0.9647], ["B", 0.1333, 0.8479, 0.7557], ["O", 0.9987, 0.1242, 0.8078], ["B", 0.1516, 0.8501, 0.8351], ["O", 0.1871, 0.6793, 0.6758], ["B", 0.8255, 0.8545, 0.6987], ["In", 0.8696, 0.5405, 0.94], ["O", 0.7166, 0.7877, 0.6362], ["B", 0.2725, 0.8038, 0.6627], ["In", 0.2687, 0.705, 0.8987], ["O", 0.7569, 0.4343, 0.8395], ["O", 0.9421, 0.3444, 0.6863], ["O", 0.3423, 0.1877, 0.9598], ["O", 0.8359, 0.709, 0.8074], ["B", 0.2387, 0.1174, 0.6933], ["O", 0.0436, 0.1876, 0.6748], ["B", 0.0661, 0.1714, 0.6471], ["B", 0.779, 0.2981, 0.7458], ["O", 0.7847, 0.3571, 0.7189], ["O", 0.7108, 0.1327, 0.744], ["O", 0.7991, 0.724, 0.6976], ["B", 0.8626, 0.4004, 0.695], ["In", 0.2656, 0.2478, 0.7528], ["O", 0.4038, 0.8887, 0.6721], ["B", 0.1564, 0.4105, 0.8682], ["O", 0.0399, 0.9873, 0.9623], ["O", 0.1817, 0.0845, 0.7207], ["In", 0.3227, 0.1122, 0.8294], ["O", 0.1971, 0.3494, 0.8164], ["B", 0.6435, 0.7096, 0.8615], ["O", 0.518, 0.4682, 0.6999], ["B", 0.3627, 0.3875, 0.6947], ["In", 0.1297, 0.4494, 0.6623], ["B", 0.6411, 0.8165, 0.658], ["O", 0.8447, 0.2573, 0.904], ["O", 0.1885, 0.8414, 0.7312], ["O", 0.9419, 0.7897, 0.8802], ["O", 0.5044, 0.4063, 0.9084], ["In", 0.2385, 0.6996, 0.7189], ["O", 0.0835, 0.9074, 0.9196], ["In", 0.8326, 0.1176, 0.6759], ["B", 0.5668, 0.064, 0.7403], ["O", 0.1292, 0.2991, 0.6322], ["B", 0.9023, 0.8863, 0.8727], ["O", 0.6455, 0.9775, 0.9286], ["O", 0.1726, 0.3787, 0.9603], ["O", 0.2263, 0.1649, 0.797], ["O", 0.2866, 0.1076, 0.6323], ["B", 0.8873, 0.5279, 0.6496], ["O", 0.0803, 0.7066, 0.8375], ["O", 0.323, 0.4684, 0.6745], ["O", 0.8397, 0.1293, 0.9602], ["O", 0.5241, 0.0583, 0.6327], ["O", 0.6928, 0.3273, 0.7641], ["O", 0.2213, 0.8619, 0.6403], ["O", 0.5306, 0.6884, 0.67], ["B", 0.0391, 0.4615, 0.7594], ["O", 0.9222, 0.9569, 0.7161], ["O", 0.2968, 0.9169, 0.8327], ["O", 0.12, 0.8168, 0.962], ["B", 0.2408, 0.5165, 0.9481], ["O", 0.1983, 0.5132, 0.9204], ["O", 0.7947, 0.1775, 0.6343], ["O", 0.9104, 0.3271, 0.7601], ["O", 0.342, 0.456, 0.7763], ["B", 0.7339, 0.993, 0.9504], ["B", 0.6662, 0.1821, 0.6432], ["O", 0.4928, 0.9244, 0.734], ["O", 0.7675, 0.8332, 0.8629], ["O", 0.8021, 0.4478, 0.9002], ["B", 0.0845, 0.9071, 0.9495], ["B", 0.6391, 0.4154, 0.8284], ["O", 0.7135, 0.8761, 0.9638], ["In", 0.411, 0.3757, 0.8688], ["O", 0.5345, 0.6935, 0.8463], ["O", 0.6362, 0.1131, 0.6728], ["B", 0.5593, 0.2706, 0.7543], ["In", 0.5075, 0.2266, 0.9371], ["O", 0.656, 0.6674, 0.7728], ["O", 0.7452, 0.9005, 0.683], ["B", 0.52, 0.8172, 0.7357], ["B", 0.6102, 0.5378, 0.9031], ["O", 0.9867, 0.0284, 0.8753], ["In", 0.6659, 0.5848, 0.6676], ["O", 0.9866, 0.4739, 0.9606]]}, "structure_after_r2scan": {"lattice_angstrom": [[9.567, 5.524, 0.0], [-9.567, 5.524, 0.0], [0.0, 0.0, 46.965]], "sites_fractional": [["Ga", 0.9945, 0.4962, 0.597], ["Ga", 0.1707, 0.8336, 0.5986], ["Ga", 0.0001, 0.0042, 0.5979], ["Ga", 0.1648, 0.3292, 0.5941], ["Ga", 0.3341, 0.6596, 0.5987], ["Ga", 0.3301, 0.1596, 0.5964], ["Ga", 0.4966, 0.4989, 0.5987], ["Ga", 0.6708, 0.8287, 0.5997], ["Ga", 0.5051, 0.0022, 0.5959], ["Ga", 0.6679, 0.3317, 0.5959], ["Ga", 0.8267, 0.6564, 0.5991], ["Ga", 0.8314, 0.1659, 0.5965], ["N", 0.1672, 0.6652, 0.5858], ["N", 0.3338, 0.9943, 0.5831], ["N", 0.1674, 0.1638, 0.582], ["N", 0.3323, 0.4962, 0.5827], ["N", 0.5013, 0.83, 0.5855], ["N", 0.4983, 0.3307, 0.5854], ["N", 0.6659, 0.6611, 0.5838], ["N", 0.8312, 0.9983, 0.584], ["N", 0.6676, 0.1672, 0.5816], ["N", 0.8325, 0.4979, 0.5823], ["N", 0.999, 0.8305, 0.5874], ["N", 0.9976, 0.333, 0.5828], ["Ga", 0.1672, 0.6667, 0.543], ["Ga", 0.3334, 0.9991, 0.5419], ["Ga", 0.1666, 0.1661, 0.5414], ["Ga", 0.3339, 0.4999, 0.5418], ["Ga", 0.5007, 0.8325, 0.5431], ["Ga", 0.4998, 0.3337, 0.5428], ["Ga", 0.6667, 0.666, 0.5427], ["Ga", 0.8325, 0.9995, 0.5426], ["Ga", 0.6672, 0.1671, 0.5412], ["Ga", 0.8333, 0.5001, 0.5417], ["Ga", 0.9994, 0.8327, 0.5435], ["Ga", 0.999, 0.3333, 0.5417], ["N", 0.0, 0.5, 0.5285], ["N", 0.1667, 0.8333, 0.5285], ["N", 0.0, 0.0, 0.5285], ["N", 0.1667, 0.3333, 0.5285], ["N", 0.3333, 0.6667, 0.5285], ["N", 0.3333, 0.1667, 0.5285], ["N", 0.5, 0.5, 0.5285], ["N", 0.6667, 0.8333, 0.5285], ["N", 0.5, 0.0, 0.5285], ["N", 0.6667, 0.3333, 0.5285], ["N", 0.8333, 0.6667, 0.5285], ["N", 0.8333, 0.1667, 0.5285], ["Ga", 0.0, 0.5, 0.4868], ["Ga", 0.1667, 0.8333, 0.4868], ["Ga", 0.0, 0.0, 0.4868], ["Ga", 0.1667, 0.3333, 0.4868], ["Ga", 0.3333, 0.6667, 0.4868], ["Ga", 0.3333, 0.1667, 0.4868], ["Ga", 0.5, 0.5, 0.4868], ["Ga", 0.6667, 0.8333, 0.4868], ["Ga", 0.5, 0.0, 0.4868], ["Ga", 0.6667, 0.3333, 0.4868], ["Ga", 0.8333, 0.6667, 0.4868], ["Ga", 0.8333, 0.1667, 0.4868], ["N", 0.1667, 0.6667, 0.4732], ["N", 0.3333, 1.0, 0.4732], ["N", 0.1667, 0.1667, 0.4732], ["N", 0.3333, 0.5, 0.4732], ["N", 0.5, 0.8333, 0.4732], ["N", 0.5, 0.3333, 0.4732], ["N", 0.6667, 0.6667, 0.4732], ["N", 0.8333, 1.0, 0.4732], ["N", 0.6667, 0.1667, 0.4732], ["N", 0.8333, 0.5, 0.4732], ["N", 0.0, 0.8333, 0.4732], ["N", 1.0, 0.3333, 0.4732], ["Ga", 0.1667, 0.6667, 0.4315], ["Ga", 0.3333, 1.0, 0.4315], ["Ga", 0.1667, 0.1667, 0.4315], ["Ga", 0.3333, 0.5, 0.4315], ["Ga", 0.5, 0.8333, 0.4315], ["Ga", 0.5, 0.3333, 0.4315], ["Ga", 0.6667, 0.6667, 0.4315], ["Ga", 0.8333, 1.0, 0.4315], ["Ga", 0.6667, 0.1667, 0.4315], ["Ga", 0.8333, 0.5, 0.4315], ["Ga", 0.0, 0.8333, 0.4315], ["Ga", 1.0, 0.3333, 0.4315], ["N", 0.0, 0.5, 0.4179], ["N", 0.1667, 0.8333, 0.4179], ["N", 0.0, 0.0, 0.4179], ["N", 0.1667, 0.3333, 0.4179], ["N", 0.3333, 0.6667, 0.4179], ["N", 0.3333, 0.1667, 0.4179], ["N", 0.5, 0.5, 0.4179], ["N", 0.6667, 0.8333, 0.4179], ["N", 0.5, 0.0, 0.4179], ["N", 0.6667, 0.3333, 0.4179], ["N", 0.8333, 0.6667, 0.4179], ["N", 0.8333, 0.1667, 0.4179], ["Ga", 0.0, 0.5, 0.3762], ["Ga", 0.1667, 0.8333, 0.3762], ["Ga", 0.0, 0.0, 0.3762], ["Ga", 0.1667, 0.3333, 0.3762], ["Ga", 0.3333, 0.6667, 0.3762], ["Ga", 0.3333, 0.1667, 0.3762], ["Ga", 0.5, 0.5, 0.3762], ["Ga", 0.6667, 0.8333, 0.3762], ["Ga", 0.5, 0.0, 0.3762], ["Ga", 0.6667, 0.3333, 0.3762], ["Ga", 0.8333, 0.6667, 0.3762], ["Ga", 0.8333, 0.1667, 0.3762], ["N", 0.1667, 0.6667, 0.3626], ["N", 0.3333, 1.0, 0.3626], ["N", 0.1667, 0.1667, 0.3626], ["N", 0.3333, 0.5, 0.3626], ["N", 0.5, 0.8333, 0.3626], ["N", 0.5, 0.3333, 0.3626], ["N", 0.6667, 0.6667, 0.3626], ["N", 0.8333, 1.0, 0.3626], ["N", 0.6667, 0.1667, 0.3626], ["N", 0.8333, 0.5, 0.3626], ["N", 0.0, 0.8333, 0.3626], ["N", 1.0, 0.3333, 0.3626], ["H", 0.3333, 1.0, 0.3409], ["H", 0.1667, 0.1667, 0.3409], ["H", 0.3333, 0.5, 0.3409], ["H", 0.5, 0.8333, 0.3409], ["H", 0.6667, 0.6667, 0.3409], ["H", 0.6667, 0.1667, 0.3409], ["H", 0.8333, 0.5, 0.3409], ["H", 0.0, 0.8333, 0.3409], ["H", 1.0, 0.3333, 0.3409], ["Ga", 0.9989, 0.4999, 0.9999], ["Ga", 0.1634, 0.8355, 0.9998], ["Ga", 0.0029, 0.0008, 0.0004], ["Ga", 0.1699, 0.3393, 0.9992], ["Ga", 0.3345, 0.6672, 0.9999], ["Ga", 0.3325, 0.171, 0.9987], ["Ga", 0.505, 0.5061, 0.0016], ["Ga", 0.6715, 0.839, 0.0016], ["Ga", 0.4969, 0.0031, 0.9978], ["Ga", 0.6693, 0.339, 0.999], ["Ga", 0.8327, 0.6714, 0.0041], ["Ga", 0.8338, 0.1633, 0.0002], ["N", 0.1663, 0.6681, 0.0127], ["N", 0.3323, 0.0024, 0.0129], ["N", 0.1675, 0.1729, 0.0131], ["N", 0.3353, 0.5015, 0.0138], ["N", 0.4998, 0.8374, 0.0124], ["N", 0.5025, 0.3367, 0.0135], ["N", 0.6679, 0.6735, 0.016], ["N", 0.8392, 0.004, 0.015], ["N", 0.6674, 0.1685, 0.012], ["N", 0.835, 0.5029, 0.014], ["N", 1.0, 0.8349, 0.0154], ["N", 0.9996, 0.3331, 0.0128], ["Ga", 0.1664, 0.6672, 0.0547], ["Ga", 0.3334, 0.0005, 0.0546], ["Ga", 0.1671, 0.1679, 0.0548], ["Ga", 0.3333, 0.4998, 0.0553], ["Ga", 0.4997, 0.8343, 0.0547], ["Ga", 0.5002, 0.3333, 0.0549], ["Ga", 0.6665, 0.6677, 0.0565], ["Ga", 0.8348, 0.0007, 0.0558], ["Ga", 0.6664, 0.1667, 0.0544], ["Ga", 0.8334, 0.4996, 0.0555], ["Ga", 0.0006, 0.8341, 0.0561], ["Ga", 0.0, 0.3329, 0.0549], ["N", 0.0, 0.5, 0.0689], ["N", 0.1667, 0.8333, 0.0689], ["N", 0.0, 0.0, 0.0689], ["N", 0.1667, 0.3333, 0.0689], ["N", 0.3333, 0.6667, 0.0689], ["N", 0.3333, 0.1667, 0.0689], ["N", 0.5, 0.5, 0.0689], ["N", 0.6667, 0.8333, 0.0689], ["N", 0.5, 0.0, 0.0689], ["N", 0.6667, 0.3333, 0.0689], ["N", 0.8333, 0.6667, 0.0689], ["N", 0.8333, 0.1667, 0.0689], ["Ga", 0.0, 0.5, 0.1106], ["Ga", 0.1667, 0.8333, 0.1106], ["Ga", 0.0, 0.0, 0.1106], ["Ga", 0.1667, 0.3333, 0.1106], ["Ga", 0.3333, 0.6667, 0.1106], ["Ga", 0.3333, 0.1667, 0.1106], ["Ga", 0.5, 0.5, 0.1106], ["Ga", 0.6667, 0.8333, 0.1106], ["Ga", 0.5, 0.0, 0.1106], ["Ga", 0.6667, 0.3333, 0.1106], ["Ga", 0.8333, 0.6667, 0.1106], ["Ga", 0.8333, 0.1667, 0.1106], ["N", 0.1667, 0.6667, 0.1242], ["N", 0.3333, 1.0, 0.1242], ["N", 0.1667, 0.1667, 0.1242], ["N", 0.3333, 0.5, 0.1242], ["N", 0.5, 0.8333, 0.1242], ["N", 0.5, 0.3333, 0.1242], ["N", 0.6667, 0.6667, 0.1242], ["N", 0.8333, 1.0, 0.1242], ["N", 0.6667, 0.1667, 0.1242], ["N", 0.8333, 0.5, 0.1242], ["N", 0.0, 0.8333, 0.1242], ["N", 1.0, 0.3333, 0.1242], ["Ga", 0.1667, 0.6667, 0.1659], ["Ga", 0.3333, 1.0, 0.1659], ["Ga", 0.1667, 0.1667, 0.1659], ["Ga", 0.3333, 0.5, 0.1659], ["Ga", 0.5, 0.8333, 0.1659], ["Ga", 0.5, 0.3333, 0.1659], ["Ga", 0.6667, 0.6667, 0.1659], ["Ga", 0.8333, 1.0, 0.1659], ["Ga", 0.6667, 0.1667, 0.1659], ["Ga", 0.8333, 0.5, 0.1659], ["Ga", 0.0, 0.8333, 0.1659], ["Ga", 1.0, 0.3333, 0.1659], ["N", 0.0, 0.5, 0.1795], ["N", 0.1667, 0.8333, 0.1795], ["N", 0.0, 0.0, 0.1795], ["N", 0.1667, 0.3333, 0.1795], ["N", 0.3333, 0.6667, 0.1795], ["N", 0.3333, 0.1667, 0.1795], ["N", 0.5, 0.5, 0.1795], ["N", 0.6667, 0.8333, 0.1795], ["N", 0.5, 0.0, 0.1795], ["N", 0.6667, 0.3333, 0.1795], ["N", 0.8333, 0.6667, 0.1795], ["N", 0.8333, 0.1667, 0.1795], ["Ga", 0.0, 0.5, 0.2212], ["Ga", 0.1667, 0.8333, 0.2212], ["Ga", 0.0, 0.0, 0.2212], ["Ga", 0.1667, 0.3333, 0.2212], ["Ga", 0.3333, 0.6667, 0.2212], ["Ga", 0.3333, 0.1667, 0.2212], ["Ga", 0.5, 0.5, 0.2212], ["Ga", 0.6667, 0.8333, 0.2212], ["Ga", 0.5, 0.0, 0.2212], ["Ga", 0.6667, 0.3333, 0.2212], ["Ga", 0.8333, 0.6667, 0.2212], ["Ga", 0.8333, 0.1667, 0.2212], ["N", 0.1667, 0.6667, 0.2348], ["N", 0.3333, 1.0, 0.2348], ["N", 0.1667, 0.1667, 0.2348], ["N", 0.3333, 0.5, 0.2348], ["N", 0.5, 0.8333, 0.2348], ["N", 0.5, 0.3333, 0.2348], ["N", 0.6667, 0.6667, 0.2348], ["N", 0.8333, 1.0, 0.2348], ["N", 0.6667, 0.1667, 0.2348], ["N", 0.8333, 0.5, 0.2348], ["N", 0.0, 0.8333, 0.2348], ["N", 1.0, 0.3333, 0.2348], ["H", 0.3333, 1.0, 0.2565], ["H", 0.1667, 0.1667, 0.2565], ["H", 0.3333, 0.5, 0.2565], ["H", 0.5, 0.8333, 0.2565], ["H", 0.6667, 0.6667, 0.2565], ["H", 0.6667, 0.1667, 0.2565], ["H", 0.8333, 0.5, 0.2565], ["H", 0.0, 0.8333, 0.2565], ["H", 1.0, 0.3333, 0.2565], ["B", 0.111, 0.2226, 0.8089], ["O", 0.5801, 0.5096, 0.8102], ["O", 0.0276, 0.6927, 0.9034], ["O", 0.0739, 0.2869, 0.8857], ["O", 0.3158, 0.6117, 0.6368], ["In", 0.976, 0.3113, 0.9339], ["O", 0.0251, 0.9205, 0.7578], ["O", 0.9651, 0.4917, 0.6365], ["O", 0.0456, 0.943, 0.8368], ["O", 0.2798, 0.3988, 0.7216], ["In", 0.1824, 0.7054, 0.8141], ["B", 0.6758, 0.8201, 0.7673], ["B", 0.5277, 0.991, 0.6579], ["O", 0.814, 0.4732, 0.6771], ["O", 0.3124, 0.2549, 0.6862], ["O", 0.0066, 0.0498, 0.6354], ["O", 0.703, 0.329, 0.6359], ["O", 0.6754, 0.363, 0.9598], ["B", 0.0716, 0.163, 0.8777], ["O", 0.0425, 0.4723, 0.8662], ["B", 0.7213, 0.2944, 0.9028], ["O", 0.6335, 0.8527, 0.7426], ["O", 0.199, 0.1824, 0.8681], ["O", 0.3173, 0.6412, 0.9613], ["O", 0.5812, 0.9101, 0.6464], ["O", 0.4802, 0.512, 0.6375], ["O", 0.0188, 0.1334, 0.7514], ["B", 0.3489, 0.6375, 0.8482], ["O", 0.1425, 0.8393, 0.7874], ["O", 0.1961, 0.0083, 0.6785], ["B", 0.6771, 0.6349, 0.7986], ["In", 0.4683, 0.5458, 0.7408], ["O", 0.0666, 0.5316, 0.7415], ["O", 0.5841, 0.5906, 0.8771], ["In", 0.8927, 0.5365, 0.8636], ["O", 0.7951, 0.579, 0.6362], ["In", 0.9475, 0.9227, 0.7985], ["O", 0.0593, 0.5239, 0.7934], ["O", 0.4617, 0.3155, 0.8404], ["O", 0.3228, 0.6044, 0.8173], ["O", 0.5824, 0.2049, 0.9026], ["B", 0.408, 0.5768, 0.6539], ["O", 0.5441, 0.557, 0.964], ["O", 0.476, 0.1483, 0.7446], ["O", 0.2725, 0.4956, 0.8661], ["B", 0.2346, 0.0083, 0.651], ["B", 0.0119, 0.8112, 0.903], ["In", 0.857, 0.1392, 0.771], ["B", 0.0214, 0.0204, 0.7344], ["O", 0.4569, 0.345, 0.7583], ["O", 0.7615, 0.9263, 0.7844], ["O", 0.3981, 0.7007, 0.7328], ["B", 0.6696, 0.6191, 0.9523], ["O", 0.686, 0.6306, 0.9228], ["B", 0.5029, 0.9568, 0.9335], ["O", 0.283, 0.7144, 0.8558], ["O", 0.395, 0.8897, 0.9154], ["B", 0.2692, 0.4757, 0.803], ["O", 0.4888, 0.0225, 0.9583], ["O", 0.8017, 0.6613, 0.9643], ["B", 0.1185, 0.8634, 0.7599], ["O", 0.9711, 0.1358, 0.8089], ["B", 0.1001, 0.8578, 0.8407], ["O", 0.185, 0.6934, 0.6781], ["B", 0.8119, 0.8592, 0.6987], ["In", 0.8557, 0.5359, 0.9392], ["O", 0.7042, 0.794, 0.6363], ["B", 0.2672, 0.8179, 0.6645], ["In", 0.2365, 0.7157, 0.8996], ["O", 0.7144, 0.4365, 0.8396], ["O", 0.9329, 0.3498, 0.6896], ["O", 0.3261, 0.1856, 0.9605], ["O", 0.8028, 0.7181, 0.8084], ["B", 0.2235, 0.1245, 0.6946], ["O", 0.0404, 0.1953, 0.6751], ["B", 0.0614, 0.178, 0.6471], ["B", 0.7617, 0.3152, 0.7492], ["O", 0.7789, 0.3738, 0.7221], ["O", 0.6914, 0.1485, 0.747], ["O", 0.7903, 0.7306, 0.6974], ["B", 0.8442, 0.3997, 0.6967], ["In", 0.2393, 0.2592, 0.754], ["O", 0.3986, 0.9112, 0.6731], ["B", 0.1233, 0.4193, 0.8718], ["O", 0.0276, 0.9899, 0.9625], ["O", 0.1629, 0.0931, 0.722], ["In", 0.2817, 0.1186, 0.8329], ["O", 0.1726, 0.3576, 0.8184], ["B", 0.6084, 0.7214, 0.866], ["O", 0.5034, 0.4775, 0.7012], ["B", 0.3485, 0.3947, 0.6953], ["In", 0.1157, 0.4551, 0.6624], ["B", 0.6277, 0.8218, 0.6578], ["O", 0.8225, 0.262, 0.9059], ["O", 0.1708, 0.8483, 0.7357], ["O", 0.9104, 0.8019, 0.8847], ["O", 0.4826, 0.4094, 0.9099], ["In", 0.2136, 0.7038, 0.7219], ["O", 0.0831, 0.924, 0.9195], ["In", 0.8324, 0.1244, 0.6785], ["B", 0.5483, 0.0793, 0.742], ["O", 0.1238, 0.3053, 0.6324], ["B", 0.8687, 0.8969, 0.8775], ["O", 0.6349, 0.9768, 0.9284], ["O", 0.1648, 0.3845, 0.9591], ["O", 0.1961, 0.1705, 0.7988], ["O", 0.2848, 0.1156, 0.6335], ["B", 0.8299, 0.474, 0.6468], ["O", 0.0305, 0.7143, 0.8411], ["O", 0.3097, 0.4726, 0.6744], ["O", 0.8311, 0.1288, 0.9596], ["O", 0.5318, 0.0802, 0.6327], ["O", 0.6705, 0.3455, 0.7656], ["O", 0.2127, 0.8696, 0.6417], ["O", 0.5193, 0.693, 0.6702], ["B", 0.0147, 0.4786, 0.7669], ["O", 0.9049, 0.9635, 0.7165], ["O", 0.2457, 0.9248, 0.8421], ["O", 0.1265, 0.8341, 0.9616], ["B", 0.2285, 0.5238, 0.9478], ["O", 0.1808, 0.5258, 0.9205], ["O", 0.7967, 0.175, 0.6349], ["O", 0.8872, 0.3411, 0.7658], ["O", 0.305, 0.4626, 0.7766], ["B", 0.7241, 0.9925, 0.9503], ["B", 0.6766, 0.1887, 0.6436], ["O", 0.4755, 0.9396, 0.7355], ["O", 0.7338, 0.8433, 0.8679], ["O", 0.7695, 0.4439, 0.9], ["B", 0.0837, 0.9199, 0.9498], ["B", 0.5971, 0.4245, 0.8297], ["O", 0.7031, 0.8755, 0.9636], ["In", 0.3758, 0.3833, 0.8724], ["O", 0.4979, 0.7142, 0.853], ["O", 0.6404, 0.1263, 0.6732], ["B", 0.5369, 0.2848, 0.7558], ["In", 0.4909, 0.2256, 0.9378], ["O", 0.6266, 0.6791, 0.7736], ["O", 0.733, 0.9056, 0.6827], ["B", 0.5034, 0.8326, 0.7362], ["B", 0.5871, 0.5415, 0.9045], ["O", 0.9506, 0.04, 0.8807], ["In", 0.6553, 0.5877, 0.6684], ["O", 0.9738, 0.4725, 0.9604]]}, "definitions": "The barrier for holes is the channel's valence edge less the insulator's, and that for electrons is the insulator's conduction edge less the channel's. By our own rule, the glass's valence edge passes over one filled level for every 20 anions, which in oxides usually puts it 0.2 to 0.7 eV under the highest, and with nitrogen can put it further. Its conduction edge passes over up to as many empty levels that are spread over fewer than ten atoms.", "run_times": ["r²SCAN and HSE06 on the channel's crystal (4 atoms): 11 s on 16 vCPUs (Intel Xeon).", "melt, quench and vibrations of the glass with PET-MAD, 6 runs (125 atoms): 3,829 to 4,090 s each on 4 vCPUs (AMD EPYC).", "r²SCAN relaxation of the glass in the DFT code, 6 runs (125 atoms): 178 to 746 s each on 16 vCPUs (AMD EPYC).", "levels of the glass in the DFT code, once with HSE06 and twice with dielectric-dependent PBE0, 6 runs (125 atoms): 218 to 425 s each on 16 vCPUs (AMD EPYC, Intel Xeon).", "melt and quench of the insulator on the channel with PET-MAD, 10 runs (312 atoms): 775 to 1,679 s each on 16 vCPUs (AMD EPYC, Intel Xeon).", "r²SCAN relaxation of the stack in the DFT code, 10 runs (402 atoms): 440 to 1,027 s each on 16 vCPUs (AMD EPYC, Intel Xeon)."]}